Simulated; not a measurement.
{"formula": "KAsSe2", "space_group": "Cc", "property": "relaxed structure and ground state", "method": {"name": "vdW-DF-cx", "program": "VASP 6.6.1", "in_general": "The crystal is relaxed with density functional theory in VASP, a plane-wave PAW code, using vdW-DF-cx, a nonlocal van der Waals functional, with spin. DFT starts from a learned potential's guess (PET-MAD or PET-OMat) where that lies near the starting structure, and from the starting structure too where the guess goes far. A few collinear magnetic orders are tried wherever a moment survives, and the relaxation keeps the starting symmetry unless such an order lowers it. All this is at 0 K, for perfectly ordered crystals, without zero-point energy, spin–orbit coupling or a Hubbard U. VASP gives the energies, forces and stresses, and our own optimiser moves the atoms and the cell, with the stress corrected for the finite cutoff.", "caveats": ["It is sometimes given in P1, a subgroup of this structure's Cc."]}, "structure": {"cell": {"a": 7.744, "b": 10.442, "c": 12.626, "beta": 108.21}, "sites": [["K", "4a", 0, 0.0238, 0], ["K", "4a", 0.0658, 0.2786, 0.7708], ["As", "4a", 0.0144, 0.4305, 0.4495], ["As", "4a", 0.0665, 0.3404, 0.1798], ["Se", "4a", 0.3029, 0.4893, 0.208], ["Se", "4a", 0.3527, 0.2238, 0.0116], ["Se", "4a", 0.3404, 0.0471, 0.7476], ["Se", "4a", 0.3753, 0.1331, 0.4819]], "relaxed_in": "vdW-DF-cx", "starting_structure": "a calculated one from the Materials Project", "before_relaxation": {"space_group": "Cc", "cell": {"a": 7.836, "b": 10.796, "c": 12.763, "beta": 107.81}, "sites": [["K", "4a", 0, 0.014, 0], ["K", "4a", 0.0596, 0.2744, 0.7615], ["As", "4a", 0.0119, 0.4261, 0.4442], ["As", "4a", 0.0746, 0.3511, 0.1783], ["Se", "4a", 0.3071, 0.4932, 0.2112], ["Se", "4a", 0.3431, 0.2189, 0.0012], ["Se", "4a", 0.3488, 0.0459, 0.7471], ["Se", "4a", 0.3921, 0.1241, 0.4842]]}}, "values": {"volume_Å3_per_atom": 30.31, "density_g_per_cm3": 3.73, "formation_energy_eV_per_atom": -0.594, "band_gap_eV": 1.44, "least_direct_gap_eV": 1.53, "magnetic_order": "none"}, "measured": ["Measured at an unlisted temperature: a = 7.750 Å, b = 10.576 Å, c = 12.627 Å and β = 107.87° (Sheldrick and Häusler, Zeitschrift für anorganische und allgemeine Chemie 561, 139, 1988; COD 1540955). The relaxed volume is 1.5% smaller. In the measured cell, the relaxed fractional coordinates put every atom within 0.10 Å of its measured place."], "notes_on_the_results": {"notes": ["Relaxed KAsSe₂: space group Cc, 16 atoms in the primitive cell, 30.31 Å³ per atom, 3.73 g/cm³", "Neighbours: K1 has 7 Se at 3.35 to 3.70 Å and 2 As at 3.64 and 3.95 Å [1 more As at 4.25 Å]. K2 has 7 Se at 3.17 to 3.55 Å and 2 As at 3.88 Å [2 more As at 4.13 to 4.14 Å]. As1 has 3 Se (1 at 2.32, 1 at 2.46 and 1 at 2.49 Å) and 1 K at 3.64 Å. As2 has 3 Se (1 at 2.34, 1 at 2.47 and 1 at 2.49 Å) and 2 K at 3.88 and 3.95 Å. Se1 and Se2 have 1 As at 2.32 to 2.34 Å and 4 K at 3.17 to 3.52 Å. Se3 and Se4 have 2 As at 2.46 to 2.49 Å (95 to 96° apart) and 3 K at 3.27 to 3.70 Å.", "Formation energy: −0.594 eV per atom, from bcc K (space group Im-3m), grey As (space group R-3m) and trigonal Se (space group P3_121).", "Magnetism: no moments survive from a start with parallel spins.", "Band gap (vdW-DF-cx): 1.44 eV, indirect, from a point near k = (0, 0.29, 0) to a point near k = (0.05, 1, −0.24). The least direct gap is 1.53 eV, at a point near k = (0.04, 1, −0.22). Here k is in the reciprocal axes of the conventional cell."]}, "run_times": {"this_calculation": ["The learned potential PET-MAD, first guess at the structure, which DFT may not use (16 atoms): 12 s on 4 vCPUs (Intel Xeon).", "VASP, vdW-DF-cx single point, 2 runs (16 atoms): 52 s (12 k-points, spin-polarised, light settings) and 96 s (45 k-points) on 32 vCPUs (AMD EPYC).", "The learned potential PET-OMat, finite-difference Hessian to precondition DFT's relaxation (16 atoms): 10 s on 4 vCPUs (AMD EPYC).", "VASP, vdW-DF-cx relaxation (16 atoms, 12 k-points, 4 steps): 3.0 min on 32 vCPUs (AMD EPYC).", "VASP, vdW-DF-cx single point with band energies (16 atoms, 24 k-points, bands at 144 k-points): 6.2 min on 32 vCPUs (AMD EPYC).", "Together these used 6.2 vCPU-hours."]}}